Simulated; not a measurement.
{"subject": "Diffusion of Ru along the Σ9 (114)[1-10] symmetric tilt boundary of W (bcc)", "series": ["Solutes and the host's own atoms diffusing along the Σ9 (114)[1-10] symmetric tilt boundary of W (bcc), in which the moving element changes", "Diffusion of Ru along grain boundaries of W (bcc), in which the boundary changes", "Diffusion of Ru along the Σ9 (114)[1-10] symmetric tilt boundary of metals, in which the host changes"], "method": "Plane-wave PAW r²SCAN, at a cutoff of 450 eV, with no spin–orbit coupling, zero-point energy, tunnelling or entropy. The periodic cell has 136 sites and one defect, 9.0 Å from its images. Its size is fixed, as are the atoms at its second boundary, 13.0 Å away. The perfect crystal's cell has 128 sites, and meshes that are about as dense. A learned potential proposed the defect's forms and the hops between them, some of several atoms at once, within about 4.5 Å of the boundary. An optimiser of ours then relaxed on r²SCAN's forces the forms that might be lowest, and the forms and saddles of the lowest routes, aiming at 0.03 eV/Å, on 4 k-points and with a Gaussian smearing of 0.25 eV. Those runs had no spin. It passed by those of the host's hops that the potential, corrected by the case's DFT results, put about 0.3 eV or more under their route's top. Hops in which atoms pass from site to site in a ring round the cell were left out. Each relaxed hop was traced from end to end, in steps that move no atom by more than about 1 Å, so a short one may have no points but its ends and its top. No frequencies were calculated. Each energy is a single point on 24 k-points, with a search for lower electronic states, extrapolated from a smearing of 0.15 eV. There the program solves a few k-points and interpolates to the rest, and the search's trials take a coarser mesh. The other methods are such single points on r²SCAN's deciding structures, on 24 k-points, scaled to their own volume of W: PBEsol (360 eV, lengths × 0.9952) and RPBE (360 eV, lengths × 1.0091). Lengths, charges and moments are r²SCAN's. A route is a chain of hops that carries Ru on without end, at least partly along the named direction, and its migration barrier is its highest point over that defect's lowest form. A guest and its vacancy or extra atom travel together, within about half the cell's width, so routes on which they part are left out. Each activation energy counts from the lowest state in its own cell, so where the boundary binds the mover it can have a higher one than the crystal and still carry more. An activation energy adds the cost of forming that defect from the lowest state of Ru in the same cell, with the host's atoms taken from or given to the perfect crystal.", "known_errors": "In random cases without a gap, a second search, twice as hard and on another potential, changed the easiest direction's value by 0.03 eV on average (2% of the mean value), and by over 0.1 eV in 4 of 32, and the other direction's by 0.02 eV on average (1% of the mean value), and by over 0.1 eV in 3 of 32. In tests, mostly of metals' grain boundaries, a new search in a cell of about twice the area changed the easiest direction's value by 0.15 eV on average (8% of the mean value), and by over 0.1 eV in 7 of 12, and the other direction's by 0.13 eV on average (6% of the mean value), and by over 0.1 eV in 3 of 11. One ordered boundary or interface at 0 K isn't a real one, which is more disordered and has many routes.", "lab_check": "This sort missed its lab check, of activation energies in metals. Differences between guests in one metal were off by 0.41 eV, or 148% of their measured size. Differences between metals' self-diffusion were off by 0.50 eV, or 54% of their measured size. Most guests' measurements are of the triple product, which includes segregation, and were compared with the route's top over the guest in the perfect crystal. The median of three of our higher-energy boundaries stood for a polycrystal. Each was taken in its easiest direction, though a real polycrystal needs the harder ones too.", "clean_boundary": {"method": "r²SCAN", "crystal": "bcc", "sigma": 9, "disorientation_deg": 38.94, "energy_J_m2": 2.654, "excess_volume_A": 0.35, "work_of_separation_J_m2": 5.47, "roomiest_hole_radius_A": 2.22, "roomiest_hole_radius_in_the_bulk_A": 1.77, "repeat_in_coincidence_cells": 1, "found_by": "A search of 4,197 trials on interatomic potentials, ranked by the learned PET-MAD, varied the grains' slide, the boundary's number of atoms and its repeat, at the crystal's composition. r²SCAN relaxed the lowest candidates, and this is the lowest of those that ended soundly, or the simplest that ties with it."}, "doubts": ["Some of these results are doubtful; see the notes after them."], "in_the_perfect_crystal": [{"defect": "Ru on a site", "searched": {"PET-MAD": {"starts": 5, "forms": 1}, "r²SCAN": {"forms": 1}}, "forms": [{"form": "A", "Ru": {"neighbours_A": {"W": [2.75, 2.75, 2.75, 2.75, 2.75, 2.76, 2.76, 2.76, 3.14, 3.14, 3.14, 3.14, 3.15, 3.15]}, "next_atom_beyond_those_A": 4.48, "Voronoi_volume_A3": 15.9, "from_the_nearest_W_site_A": 0.0, "Bader_charge_e": -0.75}, "over_the_lowest_form_eV": {"r²SCAN": 0.0}}], "lowest_form_over_the_lowest_state_of_Ru_here_eV": {"r²SCAN": 0.0, "PBEsol": 0.0, "RPBE": 0.0}}, {"defect": "Ru in place of W, with one W vacancy", "searched": {"PET-MAD": {"starts": 25, "forms": 5, "paths": 12}, "r²SCAN": {"forms": 2, "paths": 2, "further_tops_looked_at": 1}}, "forms": [{"form": "A", "Ru": {"neighbours_A": {"W": [2.71, 2.73, 2.73, 2.73, 2.74, 2.74, 2.74, 3.14, 3.14, 3.14, 3.15, 3.15, 3.15]}, "next_atom_beyond_those_A": 4.46, "Voronoi_volume_A3": 17.2, "from_the_nearest_W_site_A": 0.01, "Bader_charge_e": -0.71}, "emptiest_W_site_before_it_was_emptied": {"neighbours_A": {"W": [2.74, 2.74, 2.74, 2.74, 2.74, 2.74, 2.74, 2.74, 3.17, 3.17, 3.17, 3.17, 3.17, 3.17]}, "next_atom_beyond_those_A": 4.48, "Voronoi_volume_A3": 15.9}, "nearest_atom_to_that_site_now_A": 2.7, "Ru_to_that_A": 2.76, "over_the_lowest_form_eV": {"r²SCAN": 0.0}}, {"form": "B", "Ru": {"neighbours_A": {"W": [2.71, 2.71, 2.71, 2.71, 2.78, 2.78, 2.78, 2.78, 3.14, 3.14, 3.14, 3.14, 3.2]}, "next_atom_beyond_those_A": 4.43, "Voronoi_volume_A3": 16.1, "from_the_nearest_W_site_A": 0.04, "Bader_charge_e": -0.85}, "emptiest_W_site_before_it_was_emptied": {"neighbours_A": {"W": [2.74, 2.74, 2.74, 2.74, 2.74, 2.74, 2.74, 2.74, 3.17, 3.17, 3.17, 3.17, 3.17, 3.17]}, "next_atom_beyond_those_A": 4.48, "Voronoi_volume_A3": 15.9}, "nearest_atom_to_that_site_now_A": 2.71, "Ru_to_that_A": 3.13, "over_the_lowest_form_eV": {"r²SCAN": 0.29}}], "lowest_form_over_the_lowest_state_of_Ru_here_eV": {"r²SCAN": 3.04, "PBEsol": 2.91, "RPBE": 2.7}, "main_hops": [{"hop": 1, "between_forms": ["A", "A"], "atoms_that_move_A": [["Ru", 2.77]], "Ru_at_the_top": {"neighbours_A": {"W": [2.66, 2.66, 2.66, 2.66, 2.66, 2.66]}, "next_atom_beyond_those_A": 3.37, "Voronoi_volume_A3": 19.2, "Bader_charge_e": -0.54}, "top_over_its_two_ends_eV": {"r²SCAN": [1.43, 1.43]}, "top_over_the_lowest_form_eV": {"r²SCAN": 1.43}}, {"hop": 2, "between_forms": ["A", "B"], "atoms_that_move_A": [["W", 2.67]], "W_at_the_top": {"neighbours_A": {"W": [2.64, 2.64, 2.7, 2.7, 2.73], "Ru": [2.65]}, "next_atom_beyond_those_A": 3.24, "Voronoi_volume_A3": 19.5, "Bader_charge_e": 0.21}, "top_over_its_two_ends_eV": {"r²SCAN": [1.81, 1.52]}, "top_over_the_lowest_form_eV": {"r²SCAN": 1.81}}], "lowest_route_in_any_direction": {"hops_in_a_repeat": 5, "repeat_A": 2.74, "highest_hop": 2, "migration_barrier_eV": {"r²SCAN": 1.81, "PBEsol": 1.63, "RPBE": 1.59}}}, {"defect": "Ru as an interstitial, or on a site beside an interstitial W atom", "not_calculated": "The learned potential put this defect's forms, and any routes that it found, over 1 eV above another's."}], "at_the_boundary": [{"defect": "Ru on a site", "searched": {"PET-MAD": {"starts": 28, "forms": 12}, "r²SCAN": {"forms": 1}}, "forms": [{"form": "A", "Ru": {"height_A": 0.05, "neighbours_A": {"W": [2.53, 2.58, 2.67, 2.67, 2.67, 2.67, 2.68, 2.96, 2.98, 3.04, 3.04]}, "next_atom_beyond_those_A": 4.25, "Voronoi_volume_A3": 15.1, "from_the_nearest_W_site_A": 0.0, "Bader_charge_e": -1.03}, "over_the_lowest_form_eV": {"r²SCAN": 0.0}}], "lowest_form_over_the_lowest_state_of_Ru_here_eV": {"r²SCAN": 0.0, "PBEsol": 0.0, "RPBE": 0.0}}, {"defect": "Ru in place of W, with one W vacancy", "searched": {"PET-MAD": {"starts": 282, "forms": 303, "paths": 540}, "r²SCAN": {"forms": 20, "paths": 11, "further_tops_looked_at": 8}}, "forms": [{"form": "A", "Ru": {"height_A": 0.05, "neighbours_A": {"W": [2.55, 2.58, 2.65, 2.65, 2.67, 2.67, 2.69, 2.94, 2.95, 3.0, 3.0]}, "next_atom_beyond_those_A": 4.24, "Voronoi_volume_A3": 14.9, "from_the_nearest_W_site_A": 0.02, "Bader_charge_e": -1.04}, "emptiest_W_site_before_it_was_emptied": {"height_A": 1.31, "neighbours_A": {"W": [2.68, 2.68, 2.69, 2.69, 2.69, 2.69, 2.76, 3.11, 3.17, 3.2, 3.2, 3.46, 3.46]}, "next_atom_beyond_those_A": 4.25, "Voronoi_volume_A3": 16.9}, "nearest_atom_to_that_site_now_A": 1.48, "Ru_to_that_A": 6.26, "host_atoms_well_off_their_sites": 1, "over_the_lowest_form_eV": {"r²SCAN": 0.0}}, {"form": "B", "Ru": {"height_A": 0.01, "neighbours_A": {"W": [2.48, 2.56, 2.6, 2.63, 2.68, 2.71, 2.85, 2.99, 3.09, 3.1, 3.11]}, "next_atom_beyond_those_A": 4.1, "Voronoi_volume_A3": 15.7, "from_the_nearest_W_site_A": 0.09, "Bader_charge_e": -0.93}, "emptiest_W_site_before_it_was_emptied": {"height_A": 2.02, "neighbours_A": {"W": [2.59, 2.67, 2.68, 2.72, 2.72, 2.79, 3.11, 3.11, 3.15, 3.2, 3.2, 3.31, 3.31]}, "next_atom_beyond_those_A": 4.14, "Voronoi_volume_A3": 17.3}, "nearest_atom_to_that_site_now_A": 1.54, "Ru_to_that_A": 4.35, "host_atoms_well_off_their_sites": 1, "over_the_lowest_form_eV": {"r²SCAN": 0.05}}, {"form": "C", "Ru": {"height_A": 2.09, "neighbours_A": {"W": [2.47, 2.57, 2.63, 2.64, 2.67, 2.85, 3.03, 3.04, 3.06]}, "next_atom_beyond_those_A": 3.16, "Voronoi_volume_A3": 16.7, "from_the_nearest_W_site_A": 0.09, "Bader_charge_e": -0.84}, "emptiest_W_site_before_it_was_emptied": {"height_A": 2.02, "neighbours_A": {"W": [2.59, 2.67, 2.68, 2.72, 2.72, 2.79, 3.11, 3.11, 3.15, 3.2, 3.2, 3.31, 3.31]}, "next_atom_beyond_those_A": 4.14, "Voronoi_volume_A3": 17.3}, "nearest_atom_to_that_site_now_A": 1.5, "Ru_to_that_A": 5.27, "host_atoms_well_off_their_sites": 1, "over_the_lowest_form_eV": {"r²SCAN": 0.23}}, {"form": "D", "Ru": {"height_A": 1.28, "neighbours_A": {"W": [2.58, 2.62, 2.62, 2.64, 2.66, 2.69]}, "next_atom_beyond_those_A": 3.04, "Voronoi_volume_A3": 16.8, "from_the_nearest_W_site_A": 0.02, "Bader_charge_e": -0.86}, "emptiest_W_site_before_it_was_emptied": {"height_A": 0.05, "neighbours_A": {"W": [2.59, 2.63, 2.68, 2.69, 2.69, 2.69, 2.69, 2.98, 3.01, 3.08, 3.08]}, "next_atom_beyond_those_A": 4.28, "Voronoi_volume_A3": 15.6}, "nearest_atom_to_that_site_now_A": 2.25, "Ru_to_that_A": 2.68, "over_the_lowest_form_eV": {"r²SCAN": 0.32}}, {"form": "E", "Ru": {"height_A": 0.03, "neighbours_A": {"W": [2.51, 2.55, 2.56, 2.65, 2.68, 2.69, 2.86, 2.97, 3.01, 3.08]}, "next_atom_beyond_those_A": 4.18, "Voronoi_volume_A3": 16.1, "from_the_nearest_W_site_A": 0.04, "Bader_charge_e": -0.99}, "emptiest_W_site_before_it_was_emptied": {"height_A": 1.31, "neighbours_A": {"W": [2.68, 2.68, 2.69, 2.69, 2.69, 2.69, 2.76, 3.11, 3.17, 3.2, 3.2, 3.46, 3.46]}, "next_atom_beyond_those_A": 4.25, "Voronoi_volume_A3": 16.9}, "nearest_atom_to_that_site_now_A": 2.5, "Ru_to_that_A": 2.66, "over_the_lowest_form_eV": {"r²SCAN": 0.64}}, {"form": "F", "Ru": {"height_A": 1.02, "neighbours_A": {"W": [2.63, 2.72, 2.83, 2.83, 2.84, 2.85, 2.99, 2.99, 3.06, 3.28]}, "next_atom_beyond_those_A": 3.68, "Voronoi_volume_A3": 19.3, "from_the_nearest_W_site_A": 1.35, "Bader_charge_e": -0.61}, "emptiest_W_site_before_it_was_emptied": {"height_A": 2.02, "neighbours_A": {"W": [2.59, 2.67, 2.68, 2.72, 2.72, 2.79, 3.11, 3.11, 3.15, 3.2, 3.2, 3.31, 3.31]}, "next_atom_beyond_those_A": 4.14, "Voronoi_volume_A3": 17.3}, "nearest_atom_to_that_site_now_A": 1.61, "Ru_to_that_A": 1.61, "over_the_lowest_form_eV": {"r²SCAN": 0.7}}, {"form": "G", "Ru": {"height_A": 2.07, "neighbours_A": {"W": [2.52, 2.62, 2.67, 2.67]}, "next_atom_beyond_those_A": 2.95, "Voronoi_volume_A3": 18.9, "from_the_nearest_W_site_A": 0.05, "Bader_charge_e": -0.61}, "emptiest_W_site_before_it_was_emptied": {"height_A": 3.46, "neighbours_A": {"W": [2.68, 2.72, 2.72, 2.73, 2.74, 2.75, 2.75, 2.77, 3.16, 3.16, 3.17, 3.19, 3.19]}, "next_atom_beyond_those_A": 3.97, "Voronoi_volume_A3": 16.1}, "nearest_atom_to_that_site_now_A": 1.64, "Ru_to_that_A": 4.4, "host_atoms_well_off_their_sites": 1, "over_the_lowest_form_eV": {"r²SCAN": 2.03}}, {"form": "H", "Ru": {"height_A": 2.06, "neighbours_A": {"W": [2.52, 2.61, 2.68, 2.68, 2.69, 2.9, 3.08, 3.08, 3.08]}, "next_atom_beyond_those_A": 3.21, "Voronoi_volume_A3": 17.1, "from_the_nearest_W_site_A": 0.04, "Bader_charge_e": -0.73}, "emptiest_W_site_before_it_was_emptied": {"height_A": 3.46, "neighbours_A": {"W": [2.68, 2.72, 2.72, 2.73, 2.74, 2.75, 2.75, 2.77, 3.16, 3.16, 3.17, 3.19, 3.19]}, "next_atom_beyond_those_A": 3.97, "Voronoi_volume_A3": 16.1}, "nearest_atom_to_that_site_now_A": 2.61, "Ru_to_that_A": 4.41, "over_the_lowest_form_eV": {"r²SCAN": 2.14}}], "lowest_form_over_the_lowest_state_of_Ru_here_eV": {"r²SCAN": 1.95, "PBEsol": 1.87, "RPBE": 1.8}, "main_hops": [{"hop": 1, "between_forms": ["one that isn't listed", "one that isn't listed"], "atoms_that_move_A": [["W", 2.44]], "W_at_the_top": {"height_A": 0.64, "neighbours_A": {"W": [2.44, 2.52, 2.65, 2.7, 2.92, 3.03]}, "next_atom_beyond_those_A": 3.25, "Voronoi_volume_A3": 18.8, "Bader_charge_e": -0.14}, "top_over_the_lowest_form_eV": {"r²SCAN": 2.05}}, {"hop": 2, "between_forms": ["E", "D"], "atoms_that_move_A": [["Ru", 2.64]], "Ru_at_the_top": {"height_A": 0.61, "neighbours_A": {"W": [2.4, 2.49, 2.55, 2.7, 2.86]}, "next_atom_beyond_those_A": 3.1, "Voronoi_volume_A3": 18.1, "Bader_charge_e": -0.78}, "top_over_its_two_ends_eV": {"r²SCAN": [1.45, 1.77]}, "top_over_the_lowest_form_eV": {"r²SCAN": 2.09}}, {"hop": 3, "between_forms": ["G", "F"], "atoms_that_move_A": [["Ru", 1.64], ["W", 1.51]], "Ru_at_the_top": {"height_A": 1.7, "neighbours_A": {"W": [2.61, 2.68, 2.82, 2.85, 3.0, 3.02, 3.1, 3.11, 3.13]}, "next_atom_beyond_those_A": 3.43, "Voronoi_volume_A3": 19.5, "Bader_charge_e": -0.45}, "top_over_its_two_ends_eV": {"r²SCAN": [0.16, 1.49]}, "top_over_the_lowest_form_eV": {"r²SCAN": 2.2}}, {"hop": 4, "between_forms": ["C", "H"], "atoms_that_move_A": [["W", 2.52], ["W", 1.42]], "W_at_the_top": {"height_A": 2.21, "neighbours_A": {"W": [2.65, 2.68, 2.71, 2.75, 2.82, 2.88, 2.98, 3.05, 3.2]}, "next_atom_beyond_those_A": 3.65, "Voronoi_volume_A3": 19.7, "Bader_charge_e": 0.03}, "top_over_its_two_ends_eV": {"r²SCAN": [2.41, 0.5]}, "top_over_the_lowest_form_eV": {"r²SCAN": 2.64}}], "lowest_route_along_[1-10]": {"hops_in_a_repeat": 10, "repeat_A": {"[1-10]": 4.48, "[22-1]": 0.0}, "highest_hop": 2, "migration_barrier_eV": {"r²SCAN": 2.09, "PBEsol": 2.0, "RPBE": 1.91}}, "lowest_route_along_[22-1]": {"hops_in_a_repeat": 20, "repeat_A": {"[1-10]": 2.24, "[22-1]": 4.75}, "highest_hop": 4, "migration_barrier_eV": {"r²SCAN": 2.64, "PBEsol": 2.53, "RPBE": 2.34}}}, {"defect": "Ru as an interstitial, or on a site beside an interstitial W atom", "searched": {"PET-MAD": {"starts": 189, "forms": 102, "paths": 861}, "r²SCAN": {"forms": 11, "paths": 6, "further_tops_looked_at": 80}}, "forms": [{"form": "A", "Ru": {"height_A": 0.07, "neighbours_A": {"W": [2.35, 2.53, 2.54, 2.6, 2.6, 2.61, 2.75]}, "next_atom_beyond_those_A": 3.32, "Voronoi_volume_A3": 15.5, "from_the_nearest_W_site_A": 1.34, "Bader_charge_e": -0.79}, "host_atoms_well_off_their_sites": 1, "over_the_lowest_form_eV": {"r²SCAN": 0.0}}, {"form": "B", "Ru": {"height_A": 0.08, "neighbours_A": {"W": [2.35, 2.53, 2.54, 2.6, 2.61, 2.61, 2.75]}, "next_atom_beyond_those_A": 3.33, "Voronoi_volume_A3": 15.5, "from_the_nearest_W_site_A": 1.34, "Bader_charge_e": -0.79}, "host_atoms_well_off_their_sites": 1, "over_the_lowest_form_eV": {"r²SCAN": 0.03}}, {"form": "C", "Ru": {"height_A": 0.06, "neighbours_A": {"W": [2.35, 2.53, 2.54, 2.6, 2.6, 2.6, 2.74]}, "next_atom_beyond_those_A": 3.31, "Voronoi_volume_A3": 15.5, "from_the_nearest_W_site_A": 1.35, "Bader_charge_e": -0.79}, "host_atoms_well_off_their_sites": 1, "over_the_lowest_form_eV": {"r²SCAN": 0.06}}, {"form": "D", "Ru": {"height_A": 0.09, "neighbours_A": {"W": [2.35, 2.52, 2.55, 2.58, 2.6, 2.61, 2.74]}, "next_atom_beyond_those_A": 3.32, "Voronoi_volume_A3": 15.5, "from_the_nearest_W_site_A": 1.35, "Bader_charge_e": -0.8}, "host_atoms_well_off_their_sites": 1, "over_the_lowest_form_eV": {"r²SCAN": 0.07}}, {"form": "E", "Ru": {"height_A": 1.27, "neighbours_A": {"W": [2.26, 2.44, 2.56, 2.56, 2.69, 2.74, 2.76]}, "next_atom_beyond_those_A": 3.07, "Voronoi_volume_A3": 14.9, "from_the_nearest_W_site_A": 0.92, "Bader_charge_e": -0.88}, "W_atom_farthest_off_a_site": {"height_A": 0.99, "neighbours_A": {"Ru": [2.26], "W": [2.54, 2.61, 2.61, 2.7, 2.82, 2.83]}, "next_atom_beyond_those_A": 3.14, "Voronoi_volume_A3": 15.6, "from_the_nearest_W_site_A": 1.34}, "Ru_to_that_A": 2.26, "host_atoms_well_off_their_sites": 1, "over_the_lowest_form_eV": {"r²SCAN": 1.19}}, {"form": "F", "Ru": {"height_A": 0.07, "neighbours_A": {"W": [2.55, 2.6, 2.64, 2.71, 2.71, 2.74, 2.74, 2.88, 3.07, 3.11, 3.11, 3.16]}, "next_atom_beyond_those_A": 4.31, "Voronoi_volume_A3": 15.5, "from_the_nearest_W_site_A": 0.13, "Bader_charge_e": -0.93}, "W_atom_farthest_off_a_site": {"height_A": 0.53, "neighbours_A": {"W": [2.44, 2.52, 2.56, 2.69, 2.7, 2.98, 2.98, 2.99, 3.07, 3.07], "Ru": [2.88]}, "next_atom_beyond_those_A": 3.69, "Voronoi_volume_A3": 15.7, "from_the_nearest_W_site_A": 1.42}, "Ru_to_that_A": 2.88, "host_atoms_well_off_their_sites": 2, "over_the_lowest_form_eV": {"r²SCAN": 1.46}}], "lowest_form_over_the_lowest_state_of_Ru_here_eV": {"r²SCAN": 0.79, "PBEsol": 0.79, "RPBE": 0.66}, "main_hops": [{"hop": 1, "between_forms": ["D", "E"], "atoms_that_move_A": [["Ru", 1.77], ["W", 1.48]], "Ru_at_the_top": {"height_A": 0.9, "neighbours_A": {"W": [2.26, 2.37]}, "next_atom_beyond_those_A": 2.65, "Voronoi_volume_A3": 15.6, "Bader_charge_e": -0.8}, "top_over_its_two_ends_eV": {"r²SCAN": [1.77, 0.65]}, "top_over_the_lowest_form_eV": {"r²SCAN": 1.83}}, {"hop": 2, "between_forms": ["F", "D"], "atoms_that_move_A": [["W", 2.43], ["Ru", 2.38], ["W", 1.72], ["W", 1.52], ["W", 1.03]], "Ru_at_the_top": {"height_A": 0.08, "neighbours_A": {"W": [2.37, 2.39, 2.41]}, "next_atom_beyond_those_A": 2.73, "Voronoi_volume_A3": 15.5, "Bader_charge_e": -0.89}, "top_over_its_two_ends_eV": {"r²SCAN": [2.5, 3.9]}, "top_over_the_lowest_form_eV": {"r²SCAN": 3.96}}], "lowest_route_along_[1-10]": {"hops_in_a_repeat": 3, "repeat_A": {"[1-10]": 4.48, "[22-1]": 0.0}, "highest_hop": 1, "migration_barrier_eV": {"r²SCAN": 1.83, "PBEsol": 1.77, "RPBE": 1.79}}, "lowest_route_along_[22-1]": {"hops_in_a_repeat": 9, "repeat_A": {"[1-10]": 2.24, "[22-1]": 4.75}, "highest_hop": 2}}], "result": {"in the perfect crystal": {"carried_in_r²SCAN_by": "Ru in place of W, with one W vacancy", "activation_energy_eV": {"r²SCAN": 4.84, "PBEsol": 4.55, "RPBE": 4.29}}, "along [1-10]": {"carried_in_r²SCAN_by": "Ru as an interstitial, or on a site beside an interstitial W atom", "activation_energy_eV": {"r²SCAN": 2.63, "PBEsol": 2.56, "RPBE": 2.46}}, "along [22-1]": {"carried_in_r²SCAN_by": "Ru in place of W, with one W vacancy", "activation_energy_eV": {"r²SCAN": 4.59, "PBEsol": 4.4, "RPBE": 4.14}}, "segregation_energy_eV_negative_if_bound": {"r²SCAN": -1.51, "PBEsol": -1.42, "RPBE": -1.37}, "easiest_top_over_the_lowest_state_in_the_perfect_crystal_eV": {"r²SCAN": 1.12, "PBEsol": 1.13, "RPBE": 1.08}, "easiest_direction_less_the_perfect_crystal_eV": {"r²SCAN": -2.22, "PBEsol": -1.99, "RPBE": -1.84}, "agreement": "The methods agree on the sign. In r²SCAN, PBEsol and RPBE the activation energy is lower along the boundary. They span 0.38 eV, or 17% of the largest.", "with_the_segregation_energy_counted": {"about": "That difference plus the segregation energy is the change in the activation energy of the flux of Ru, while it's dilute and in equilibrium with the perfect crystal. A strongly bound one soon fills its sites, and then gains less.", "easiest_direction_less_the_perfect_crystal_eV": {"r²SCAN": -3.73, "PBEsol": -3.41, "RPBE": -3.21}, "agreement": "The methods agree on the sign. In r²SCAN, PBEsol and RPBE that flux has a lower activation energy along the boundary. They span 0.52 eV, or 14% of the largest."}, "log10_rates": {"about": "The common logarithm of (kT/h) exp(−E/kT), per second, with that activation energy as E. The prefactor is assumed, and entropies and correlation are left out, so it may be off by a few powers of ten.", "at_100_C": {"easiest direction": {"r²SCAN": -22.6, "PBEsol": -21.7, "RPBE": -20.3, "spread": 2.3}, "perfect crystal": {"r²SCAN": -52.5, "PBEsol": -48.6, "RPBE": -45.1, "spread": 7.4}}, "at_400_C": {"easiest direction": {"r²SCAN": -6.5, "PBEsol": -6.0, "RPBE": -5.3, "spread": 1.2}, "perfect crystal": {"r²SCAN": -23.1, "PBEsol": -20.9, "RPBE": -19.0, "spread": 4.1}}}}, "structures": {"of": "Ru as an interstitial, or on a site beside an interstitial W atom, at the boundary, relaxed in r²SCAN", "cell_A": [[8.9633, 0.0, 0.0], [0.0, 9.507, 0.0], [0.0, 0.0, 26.0919]], "boundary_at_z_A": 13.05, "symbols": "W W W W W W W W W W W W W W W W W W W W W W W W W W W W W W W W W W W W W W W W W W W W W W W W W W W W W W W W W W W W W W W W W W W W W W W W W W W W W W W W W W W W W W W W W W W W W W W W W W W W W W W W W W W W W W W W W W W W W W W W W W W W W W W W W W W W W W W W Ru", "lowest_form_A": [[-1.12, 2.42, 0.05], [1.12, 4.51, 0.35], [1.12, 1.89, 1.45], [1.12, 1.8, 24.79], [3.36, 2.42, 0.05], [5.6, 4.51, 0.35], [5.6, 1.89, 1.45], [5.6, 1.8, 24.79], [1.12, 7.17, 0.05], [3.36, 9.26, 0.35], [3.36, 6.64, 1.45], [3.36, 6.55, 24.79], [5.6, 7.17, 0.05], [7.84, 9.26, 0.35], [7.84, 6.64, 1.45], [7.84, 6.55, 24.79], [-1.12, 4.04, 2.11], [3.36, 1.34, 2.85], [1.12, 3.48, 3.59], [1.12, 0.82, 4.35], [-1.12, 2.94, 5.07], [3.36, 0.3, 5.82], [1.13, 2.41, 6.57], [-1.12, 4.51, 7.3], [3.36, 1.89, 8.06], [1.12, 3.99, 8.79], [1.13, 1.32, 9.53], [-1.12, 3.47, 10.29], [3.36, 0.76, 11.02], [1.08, 2.84, 11.69], [3.36, 2.35, 13.1], [1.12, 0.28, 13.44], [1.07, 2.83, 14.54], [3.35, 0.72, 15.18], [-1.12, 3.42, 15.95], [1.12, 1.27, 16.69], [1.12, 3.93, 17.45], [3.36, 1.82, 18.16], [-1.12, 4.45, 18.93], [1.12, 2.35, 19.67], [3.36, 0.24, 20.41], [-1.12, 2.86, 21.15], [1.12, 0.74, 21.88], [1.12, 3.4, 22.65], [3.36, 1.27, 23.41], [-1.12, 3.98, 24.08], [3.36, 4.04, 2.11], [7.84, 1.34, 2.85], [5.6, 3.48, 3.59], [5.6, 0.81, 4.35], [3.36, 2.94, 5.08], [7.84, 0.3, 5.82], [5.6, 2.41, 6.57], [3.36, 4.52, 7.32], [7.84, 1.88, 8.04], [5.61, 3.99, 8.78], [5.6, 1.33, 9.54], [3.37, 3.48, 10.35], [7.84, 0.76, 10.98], [5.64, 2.87, 11.7], [7.84, 2.31, 13.09], [5.6, 0.32, 13.47], [5.64, 2.85, 14.55], [7.84, 0.73, 15.22], [3.36, 3.44, 15.9], [5.6, 1.28, 16.69], [5.6, 3.93, 17.46], [7.84, 1.82, 18.18], [3.36, 4.46, 18.92], [5.6, 2.35, 19.67], [7.84, 0.24, 20.42], [3.36, 2.86, 21.15], [5.6, 0.74, 21.88], [5.6, 3.4, 22.65], [7.84, 1.27, 23.41], [3.36, 3.98, 24.08], [1.12, 8.79, 2.1], [5.6, 6.1, 2.85], [3.36, 8.23, 3.59], [3.36, 5.57, 4.35], [1.12, 7.69, 5.07], [5.6, 5.05, 5.82], [3.36, 7.16, 6.57], [1.13, 9.27, 7.31], [5.6, 6.64, 8.03], [3.36, 8.76, 8.79], [3.37, 6.1, 9.56], [1.12, 8.23, 10.32], [5.71, 5.57, 10.93], [3.37, 7.69, 11.73], [5.64, 7.21, 13.1], [4.41, 4.91, 13.1], [3.35, 7.6, 14.51], [5.69, 5.53, 15.29], [1.12, 8.17, 15.95], [3.36, 6.04, 16.7], [3.36, 8.7, 17.44], [5.6, 6.58, 18.2], [1.12, 9.21, 18.92], [3.36, 7.1, 19.67], [5.6, 4.99, 20.42], [1.12, 7.62, 21.16], [3.36, 5.5, 21.88], [3.36, 8.16, 22.65], [5.6, 6.02, 23.41], [1.12, 8.74, 24.09], [5.6, 8.8, 2.1], [10.09, 6.1, 2.85], [7.84, 8.23, 3.59], [7.84, 5.57, 4.35], [5.6, 7.69, 5.07], [10.09, 5.05, 5.82], [7.84, 7.16, 6.56], [5.6, 9.27, 7.32], [10.09, 6.64, 8.03], [7.85, 8.76, 8.78], [7.85, 6.12, 9.51], [5.6, 8.24, 10.32], [10.01, 5.56, 10.92], [7.86, 7.73, 11.7], [10.02, 7.18, 13.1], [7.72, 4.98, 13.36], [7.85, 7.67, 14.52], [10.01, 5.53, 15.3], [5.59, 8.18, 15.94], [7.84, 6.06, 16.72], [7.84, 8.7, 17.45], [10.08, 6.58, 18.2], [5.6, 9.22, 18.92], [7.84, 7.1, 19.68], [10.08, 4.99, 20.42], [5.6, 7.62, 21.16], [7.84, 5.5, 21.89], [7.84, 8.16, 22.66], [10.08, 6.02, 23.41], [5.6, 8.74, 24.09], [2.07, 4.78, 13.11]], "top_of_the_easiest_route_A": [[-1.12, 2.42, 0.05], [1.12, 4.51, 0.35], [1.12, 1.89, 1.45], [1.12, 1.8, 24.79], [3.36, 2.42, 0.05], [5.6, 4.51, 0.35], [5.6, 1.89, 1.45], [5.6, 1.8, 24.79], [1.12, 7.17, 0.05], [3.36, 9.26, 0.35], [3.36, 6.64, 1.45], [3.36, 6.55, 24.79], [5.6, 7.17, 0.05], [7.84, 9.26, 0.35], [7.84, 6.64, 1.45], [7.84, 6.55, 24.79], [-1.14, 4.04, 2.11], [3.33, 1.35, 2.85], [1.08, 3.48, 3.59], [1.07, 0.82, 4.35], [-1.18, 2.95, 5.07], [3.29, 0.31, 5.82], [1.04, 2.42, 6.57], [-1.21, 4.54, 7.31], [3.26, 1.9, 8.05], [1.01, 4.02, 8.8], [1.03, 1.36, 9.56], [-1.25, 3.45, 10.26], [3.26, 0.79, 11.0], [1.05, 2.97, 11.76], [3.36, 2.34, 13.1], [1.16, 0.23, 13.44], [3.47, 0.73, 15.2], [-1.01, 3.35, 16.0], [1.22, 1.26, 16.7], [1.25, 3.91, 17.48], [3.46, 1.8, 18.18], [-1.03, 4.44, 18.93], [1.2, 2.33, 19.68], [3.43, 0.22, 20.42], [-1.06, 2.85, 21.16], [1.18, 0.73, 21.89], [1.16, 3.4, 22.66], [3.39, 1.26, 23.41], [-1.1, 3.98, 24.08], [3.34, 4.04, 2.1], [7.82, 1.35, 2.85], [5.56, 3.48, 3.59], [5.55, 0.82, 4.35], [3.3, 2.95, 5.07], [7.78, 0.31, 5.82], [5.53, 2.42, 6.56], [3.26, 4.53, 7.3], [7.76, 1.89, 8.04], [5.48, 4.0, 8.74], [5.5, 1.34, 9.52], [3.23, 3.49, 10.32], [7.78, 0.81, 11.0], [5.5, 2.86, 11.68], [7.85, 2.34, 13.1], [5.67, 0.31, 13.48], [5.69, 2.89, 14.49], [7.94, 0.71, 15.18], [3.49, 3.4, 15.94], [5.7, 1.27, 16.68], [5.72, 3.93, 17.44], [7.93, 1.79, 18.19], [3.47, 4.44, 18.93], [5.68, 2.33, 19.68], [7.91, 0.22, 20.42], [3.42, 2.85, 21.16], [5.66, 0.73, 21.89], [5.64, 3.4, 22.65], [7.87, 1.26, 23.41], [3.39, 3.98, 24.08], [1.1, 8.8, 2.11], [5.58, 6.1, 2.85], [3.32, 8.24, 3.59], [3.31, 5.58, 4.35], [1.06, 7.7, 5.07], [5.53, 5.06, 5.81], [3.28, 7.18, 6.56], [1.03, 9.29, 7.32], [5.5, 6.66, 8.02], [3.26, 8.78, 8.78], [3.18, 6.14, 9.5], [1.01, 8.25, 10.34], [5.26, 5.6, 10.84], [3.25, 7.72, 11.72], [5.56, 7.19, 13.07], [3.53, 4.99, 13.44], [3.43, 7.66, 14.5], [5.76, 5.49, 15.18], [1.23, 8.17, 15.96], [3.54, 6.04, 16.72], [3.47, 8.69, 17.45], [5.73, 6.56, 18.18], [1.21, 9.19, 18.93], [3.45, 7.09, 19.68], [5.68, 4.98, 20.42], [1.18, 7.61, 21.16], [3.42, 5.49, 21.89], [3.4, 8.15, 22.66], [5.63, 6.02, 23.41], [1.14, 8.73, 24.09], [5.58, 8.8, 2.1], [10.06, 6.1, 2.85], [7.8, 8.24, 3.59], [7.79, 5.58, 4.35], [5.54, 7.7, 5.07], [10.01, 5.06, 5.82], [7.76, 7.18, 6.57], [5.52, 9.28, 7.31], [9.97, 6.66, 8.05], [7.75, 8.77, 8.8], [7.71, 6.12, 9.56], [5.49, 8.28, 10.3], [9.93, 5.54, 11.01], [7.76, 7.76, 11.74], [10.09, 7.09, 13.13], [7.02, 5.05, 12.39], [7.91, 7.61, 14.51], [10.41, 5.54, 15.37], [5.71, 8.16, 15.92], [7.98, 6.02, 16.7], [7.94, 8.67, 17.44], [10.19, 6.57, 18.21], [5.69, 9.2, 18.92], [7.93, 7.09, 19.68], [10.16, 4.98, 20.42], [5.66, 7.61, 21.15], [7.9, 5.49, 21.89], [7.88, 8.15, 22.65], [10.11, 6.01, 23.42], [5.63, 8.73, 24.08], [1.24, 2.79, 14.56], [-0.31, 4.86, 13.94]]}, "notes_on_the_results": {"doubts": ["For Ru as an interstitial, or on a site beside an interstitial W atom, at the boundary: its highest hop along [22-1] moves 5 atoms at once, by 9.1 Å in all, in a cell only 9.0 Å wide, so its barrier may depend on that width."]}, "run_times": ["search for forms and paths on the learned potential PET-MAD, 23 runs (127 to 137 atoms): 1 to 2,058 s each on 8 vCPUs (AMD EPYC 9755).", "search for forms and paths on the learned potential PET-MAD, 2 runs (135 to 137 atoms): 4,068 to 6,769 s each on 16 vCPUs (AMD EPYC 9755).", "force constants on the learned potential PET-MAD, from which DFT's optimiser starts, 16 runs (135 to 137 atoms): 40 to 272 s each on 8 vCPUs (AMD EPYC 9755).", "r²SCAN relaxations of forms, paths and saddles in the DFT code, 22 runs (135 to 137 atoms): 13 to 189 s each on one H100.", "r²SCAN single point, with a search for lower electronic states, in the DFT code, 28 runs (127 to 137 atoms): 34 to 60 s each on one H100.", "PBEsol stresses of the perfect crystal, for its lattice, in the DFT code (1 atoms): 4 s on 16 vCPUs (AMD EPYC).", "PBEsol single point, with a search for lower electronic states, in the DFT code, 13 runs (127 to 137 atoms): 15 to 28 s each on one H100.", "RPBE stresses of the perfect crystal, for its lattice, in the DFT code (1 atoms): 5 s on 16 vCPUs (AMD EPYC).", "RPBE single point, with a search for lower electronic states, in the DFT code, 13 runs (127 to 137 atoms): 17 to 25 s each on one H100.", "PBEsol single point, with a search for lower electronic states, in the DFT code, 2 runs (128 to 136 atoms): 95 to 303 s each on 16 vCPUs (AMD EPYC).", "RPBE single point, with a search for lower electronic states, in the DFT code, 2 runs (128 to 136 atoms): 134 to 311 s each on 16 vCPUs (AMD EPYC).", "r²SCAN relaxations of forms, paths and saddles in the DFT code, 5 runs (127 to 128 atoms): 359 to 1,385 s each on 8 vCPUs (AMD EPYC 9755)."]}